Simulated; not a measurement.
{"formula": "Rb3Ta2AsS11", "space_group": "Cc", "property": "relaxed structure and ground state", "method": {"name": "r²SCAN+D4", "program": "dft", "in_general": "The crystal is relaxed with density functional theory in a plane-wave PAW code, using r²SCAN+D4, with spin. That is r²SCAN, a meta-GGA functional, with the D4 correction for dispersion forces. DFT starts from a learned potential's guess (PET-MAD or PET-OMat) where that lies near the starting structure, and from the starting structure too where the guess goes far. A few collinear magnetic orders are tried wherever a moment survives, and the relaxation keeps the starting symmetry unless such an order lowers it. All this is at 0 K, for perfectly ordered crystals, without zero-point energy, spin–orbit coupling or a Hubbard U. D4 adds an attraction between pairs of atoms, whose strength goes by their elements, their numbers of neighbours and their estimated charges, and a term for triples. For many elements the pairs' strength can change abruptly with the number of neighbours, which put steps of up to 40 meV per atom in the energies of their measured crystals as we scaled the cells. Such steps turned up with Be, Na, Mg, K, Ca, Cr, Mn, Fe, Co, Ni, Rb, Sr, Tc, Ru, Pd, In, Sn, Cs, Ba, Eu, Re, Os, Tl and Pb, though seldom with some of them. Smaller ones, of up to about 7 meV per atom, also turned up with some of the other elements, most often Mo and W."}, "notes": ["The dispersion term of r²SCAN+D4 can change abruptly with an atom's number of neighbours. As we scaled measured crystals' cells, this put steps of up to 11 meV per atom in the energies of some with Rb. We didn't check this crystal or its elements' references for such a step. One could make its cell and energy wrong."], "structure": {"cell": {"a": 14.548, "b": 12.92, "c": 9.653, "beta": 99.17}, "sites": [["Rb", "4a", 0, 0.0656, 0], ["Rb", "4a", 0.1185, 0.4178, 0.7576], ["Rb", "4a", 0.2482, 0.077, 0.6688], ["Ta", "4a", 0.1996, 0.2305, 0.2775], ["Ta", "4a", 0.3859, 0.2928, 0.0924], ["As", "4a", 0.4654, 0.1567, 0.832], ["S", "4a", 0.0316, 0.1667, 0.6816], ["S", "4a", 0.097, 0.3033, 0.0747], ["S", "4a", 0.1173, 0.3425, 0.4277], ["S", "4a", 0.1335, 0.0836, 0.3305], ["S", "4a", 0.2031, 0.2084, 0.0237], ["S", "4a", 0.2994, 0.4544, 0.0361], ["S", "4a", 0.305, 0.4048, 0.2406], ["S", "4a", 0.3303, 0.252, 0.4722], ["S", "4a", 0.3653, 0.1693, 0.3034], ["S", "4a", 0.4008, 0.3136, 0.8407], ["S", "4a", 0.4028, 0.1049, 0.0229]], "relaxed_in": "r²SCAN+D4", "starting_structure": "a measured one from the Crystallography Open Database", "before_relaxation": {"space_group": "Cc", "cell": {"a": 14.44, "b": 12.801, "c": 9.569, "beta": 99.29}, "sites": [["Rb", "4a", 0, 0.0663, 0], ["Rb", "4a", 0.1193, 0.4194, 0.7569], ["Rb", "4a", 0.2507, 0.0773, 0.6703], ["Ta", "4a", 0.2014, 0.2295, 0.277], ["Ta", "4a", 0.3872, 0.2915, 0.0916], ["As", "4a", 0.4683, 0.1561, 0.8298], ["S", "4a", 0.0332, 0.1669, 0.6801], ["S", "4a", 0.0978, 0.3037, 0.073], ["S", "4a", 0.1197, 0.3425, 0.4296], ["S", "4a", 0.1335, 0.0831, 0.33], ["S", "4a", 0.2045, 0.2077, 0.0213], ["S", "4a", 0.3, 0.4543, 0.0349], ["S", "4a", 0.306, 0.4042, 0.241], ["S", "4a", 0.3334, 0.2501, 0.4741], ["S", "4a", 0.3675, 0.1667, 0.303], ["S", "4a", 0.4019, 0.3134, 0.838], ["S", "4a", 0.4046, 0.1026, 0.0206]]}}, "values": {"volume_Å3_per_atom": 26.34, "density_g_per_cm3": 3.88, "formation_energy_eV_per_atom": -0.993, "band_gap_eV": 2.14, "least_direct_gap_eV": 2.21, "magnetic_order": "none"}, "measured": ["Measured at 100 K: a = 14.440 Å, b = 12.801 Å, c = 9.569 Å and β = 99.29° (Bera et al., Journal of the American Chemical Society, 2008; COD 4101694). The relaxed volume is 2.6% larger. In the measured cell, the relaxed fractional coordinates put every atom within 0.04 Å of its measured place."], "notes_on_the_results": {"notes": ["Relaxed Rb₃Ta₂AsS₁₁: space group Cc, 34 atoms in the primitive cell, 26.34 Å³ per atom, 3.88 g/cm³", "Neighbours: Rb1 has 11 S at 3.32 to 4.10 Å and 1 Ta at 4.06 Å [1 more S at 4.24 Å]. Rb2 has 11 S at 3.33 to 4.00 Å and 1 As at 3.94 Å [1 more S at 4.27 Å]. Rb3 has 10 S at 3.22 to 3.98 Å and 1 As at 3.46 Å [2 more S at 4.32 to 4.40 Å]. Ta1 has 7 S at 2.22 to 2.78 Å [distorted TaS₇ pentagonal bipyramid]. Ta2 has 7 S at 2.22 to 2.85 Å [distorted TaS₇ pentagonal bipyramid]. As has 3 S (1 at 2.24, 1 at 2.26 and 1 at 2.28 Å) and 2 Rb at 3.46 and 3.94 Å. S1 and S4 have 1 Ta at 2.22 Å and 4 Rb at 3.22 to 3.52 Å. S2 has 1 S at 2.09 Å, 1 Ta at 2.45 Å (S–S–Ta 65°) and 3 Rb (1 at 3.41, 1 at 3.46 and 1 at 4.00 Å). S3 has 1 As at 2.26 Å, 1 Ta at 2.49 Å (As–S–Ta 107°) and 2 Rb at 3.33 and 3.51 Å. S5 has 1 S at 2.09 Å, 2 Ta at 2.47 and 2.85 Å and 4 Rb at 3.46 to 3.97 Å. S6 and S8 have 1 S at 2.06 to 2.08 Å, 1 Ta at 2.45 to 2.47 Å (S–S–Ta 65 to 66°) and 2 Rb at 3.30 to 3.48 Å. S7 has 1 S at 2.06 Å, 2 Ta at 2.46 and 2.78 Å and 2 Rb at 3.49 and 3.58 Å. S9 has 1 S at 2.08 Å, 2 Ta at 2.51 and 2.64 Å and 2 Rb at 3.74 and 3.94 Å. S10 and S11 have 1 As at 2.24 to 2.28 Å, 1 Ta at 2.49 to 2.54 Å (As–S–Ta 90 to 92°) and 3 Rb at 3.58 to 4.10 Å. The shortest Ta–Ta distance is 3.57 Å.", "Formation energy: −0.993 eV per atom, from bcc Rb (space group Im-3m), bcc Ta (space group Im-3m), grey As (space group R-3m) and orthorhombic S₈ (space group Fddd).", "Magnetism: no moments survive from a start with parallel spins.", "Band gap (r²SCAN+D4): 2.14 eV, indirect, from Γ to a point near k = (0.86, 0, −0.58). The least direct gap is 2.21 eV, at a point near k = (0.73, 0.03, 0.4). Here k is in the reciprocal axes of the conventional cell."]}, "run_times": {"this_calculation": ["The learned potential PET-MAD, first guess at the structure, which DFT may not use (34 atoms): 19 s on 4 vCPUs (AMD EPYC).", "r²SCAN+D4 single point, 2 runs (34 atoms): 15 s (12 k-points, spin-polarised) and 18 s (48 k-points) on 16 vCPUs (AMD EPYC).", "r²SCAN+D4 relaxation (34 atoms, 12 k-points, 8 steps): 23 s on 16 vCPUs (AMD EPYC).", "r²SCAN+D4 single point with band energies, 3 runs (34 atoms, 12 k-points): from 30 s (bands at 45 k-points) to 37 s (bands at 59 k-points) on 16 vCPUs (AMD EPYC), summing to 99 s.", "Together these used 43 vCPU-minutes."]}}